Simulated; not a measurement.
{"formula": "V4SnC2P", "space_group": "P-6m2", "property": "Bader charges", "method": {"name": "r²SCAN, with Bader's analysis of the density", "program": "our DFT code", "known_error": "In our tests on over 100 crystals, our DFT code's and VASP's mean charges of an element differed by 0.01 e in the median, and by about 0.3 e at most, in perchlorates, where our DFT code's match a calculation with all the electrons."}, "notes": ["Sites are numbered by element in the order of the structure's list, and are given only where an element's atoms differ by 0.05 e or more.", "A Bader charge is not an oxidation state: in a salt it's usually smaller, and in an alloy it also counts how the atoms share the space.", "Our own script averages the atoms' charges, and gives any maximum of the density on a bond between two like atoms of a non-metal or metalloid to those atoms.", "Electrons between the atoms, as in an electride, count as an atom's unless the density has a maximum there.", "The values leave out spin–orbit coupling.", "The remaining notes are on the crystal's structure and ground state.", "r²SCAN puts grey tin, the reference for Sn, about 0.1 eV per atom too far below white tin, the metal (against the real difference in Mehl et al., arXiv:2010.07168). So a metal's formation energy can be about 0.1 eV too high for each Sn atom, as our fit to measured intermetallics also finds, with a wide scatter. That changes its energy above the hull only where elemental Sn is a competing phase.", "r²SCAN can give a metal moments that are too large, or that the real one lacks, and can choose the wrong order."], "caution": "The crystal's structure or ground state is in some doubt; see the notes after the results.", "values": {"mean_charges_e": {"V": 1.31, "Sn": -0.58, "C": -1.78, "P": -1.09}, "charges_of_unlike_sites_e": {"V1": 1.38, "V2": 1.23}, "mean_basin_volumes_Å3": {"V": 9.0, "Sn": 22.7, "C": 11.3, "P": 16.6}}, "structure": {"cell": {"a": 3.069, "c": 11.993}, "sites": [["V", "2g", 0, 0, 0.3645], ["V", "2h", "1/3", "2/3", 0.189], ["Sn", "1a", 0, 0, 0], ["C", "2i", "2/3", "1/3", 0.2718], ["P", "1d", "1/3", "2/3", 0.5]], "relaxed_in": "r²SCAN", "starting_structure": "a calculated one from the Open Quantum Materials Database"}, "ground_state": {"method": "r²SCAN", "program": "our DFT code", "energy_above_hull_meV_per_atom": 73, "magnetic_order": "antiferromagnetic"}, "notes_on_the_results": {"notes": ["The remaining notes are on the crystal's structure and ground state.", "In its magnetic order, a distortion shifts atoms by up to 0.01 Å, which is averaged out in the structure that is given."]}, "run_times": {"this_property": ["Our DFT code, r²SCAN single point with Bader charges (16 atoms, 640 k-points, spin-polarised): 61 s on 16 vCPUs (AMD EPYC)."]}}